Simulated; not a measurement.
{"formula": "K2TlNpO5", "space_group": "Immm", "property": "Bader charges", "method": {"name": "r²SCAN, with Bader's analysis of the density", "program": "our DFT code", "known_error": "In our tests on over 100 crystals, our DFT code's and VASP's mean charges of an element differed by 0.01 e in the median, and by about 0.3 e at most, in perchlorates, where our DFT code's match a calculation with all the electrons."}, "notes": ["Sites are numbered by element in the order of the structure's list, and are given only where an element's atoms differ by 0.05 e or more.", "A Bader charge is not an oxidation state: in a salt it's usually smaller, and in an alloy it also counts how the atoms share the space.", "Our own script averages the atoms' charges, and gives any maximum of the density on a bond between two like atoms of a non-metal or metalloid to those atoms.", "The values leave out spin–orbit coupling.", "The remaining notes are on the crystal's structure and ground state.", "Where empty 5f levels set the gap, that in r²SCAN can be far narrower than a hybrid functional's, and we haven't tested it against measurement.", "With spin–orbit coupling a gap in r²SCAN is usually too narrow, so it needn't be nearer the real one than the gap without."], "structure": {"cell": {"a": 4.325, "b": 6.255, "c": 12.278}, "sites": [["K", "4i", 0, 0, 0.2744], ["Tl", "2b", 0, 0.5, 0.5], ["Np", "2d", 0.5, 0, 0.5], ["O", "2c", 0.5, 0.5, 0], ["O", "8l", 0, 0.2835, 0.1138]], "relaxed_in": "r²SCAN", "starting_structure": "a calculated one from the Alexandria database"}, "values": {"mean_charges_e": {"K": 0.85, "Tl": 0.78, "Np": 2.89, "O": -1.08}, "charges_of_unlike_sites_e": {"O1": -1.15, "O2": -1.06}, "mean_basin_volumes_Å3": {"K": 20.1, "Tl": 31.4, "Np": 12.9, "O": 16.1}}, "ground_state": {"method": "r²SCAN", "program": "our DFT code", "energy_above_hull_meV_per_atom": 98, "magnetic_order": "none"}, "run_times": {"this_property": ["Our DFT code, r²SCAN single point with Bader charges (9 atoms, 243 k-points): 22 s on 4 vCPUs (Intel Xeon)."]}}